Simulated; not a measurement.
{"formula": "La3Zn2Ge3", "space_group": "Cmcm", "property": "a calculation that gave no result", "of": {"calculation": "magnetocrystalline anisotropy", "settings": {"functional": "r2SCAN", "self-consistent": false}}, "method": {"name": "magnetocrystalline anisotropy, for the crystal as relaxed in r²SCAN", "program": "dft"}, "notes": ["The remaining notes are on the crystal's structure and ground state.", "r²SCAN can give a metal moments that are too large, or that the real one lacks, and can choose the wrong order."], "caution": "The crystal's structure or ground state is in some doubt; see the notes after the results.", "structure": {"cell": {"a": 4.349, "b": 11.721, "c": 14.88}, "sites": [["La", "4c", 0, 0.1433, 0.25], ["La", "8f", 0, 0.4281, 0.1089], ["Zn", "8f", 0, 0.2696, 0.5948], ["Ge", "4c", 0, 0.8488, 0.25], ["Ge", "8f", 0, 0.1325, 0.0459]], "relaxed_in": "r²SCAN", "starting_structure": "a calculated one from the Alexandria database"}, "ground_state": {"method": "r²SCAN", "program": "dft", "energy_above_hull_meV_per_atom": 74, "magnetic_order": "ferromagnetic", "kind_of_order_is_decided_in_this_method": false}, "notes_on_the_results": {"notes": ["The anisotropy is not settled, since the spins' response to spin–orbit coupling could not be solved.", "The remaining notes are on the crystal's structure and ground state.", "The magnetic order is undecided, since a rougher run with opposed spins, which are slight within the atomic spheres, ended near or below parallel spins and wasn't followed up."]}, "run_times": {"this_calculation": ["r²SCAN single point with force-theorem magnetic anisotropy, stopped by an error (16 atoms, 180 k-points, spin-polarised): 3.1 min on 16 vCPUs (Intel Xeon)."]}}